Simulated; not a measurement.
{"formula": "Co3Si", "space_group": "P6_3/mmc", "property": "core-level shift in X-ray photoemission", "of": {"line": "Si 2p", "reference": "silicon, in space group 227"}, "method": {"name": "r²SCAN without spin–orbit coupling, with a core electron lifted to the Fermi level on one atom in a supercell of 48 atoms, and the valence electrons relaxed (ΔSCF). Our own script subtracts the reference crystal's result", "program": "VASP 6.6.1, with our DFT code and pydefect 0.10.1 for a charged supercell's images", "known_error": "Our only tests on magnets were ten lines of Fe, Co, Ni, NiO, Co₃Sn₂S₂, CuBi₂O₄ and VN (to which r²SCAN gives moments), of which divalent Cu's lay 1.5 eV below the measured one, and the others from 0.7 below to 0.4 above, while in ionic oxides without moments most lines were about 1 eV too high."}, "notes": ["The reference is counted from its valence band's top, so the shift is higher than it would be from its Fermi level, by up to its gap. The reference's hole is corrected for its periodic images, and that is subtracted with it.", "A positive shift is a higher binding energy than the reference's. The initial-state part is from the level's depth in the ground state, and the screening part is positive where the hole is screened less well than in the reference. Satellites, vibrations and surfaces are left out.", "The level's depth is from the crystal's own cell, and the screening part from two runs of the supercell with the same settings, with the hole and without. There the hole's atom is a species of its own, and the others may have softer PAW files.", "The reference was calculated at its measured structure.", "The remaining notes are on the crystal's structure and ground state.", "A real form can lie above another if it is made at high pressure or temperature. DFT can also misrank two forms, as r²SCAN puts rutile above anatase, and hcp Co above bcc.", "r²SCAN puts the magnetic metals Cr, Fe and Co too low in energy beside many of their compounds, so one that has been made can seem unstable, most of all where that element is among its competing phases.", "r²SCAN can give a metal moments that are too large, or that the real one lacks, and can choose the wrong order."], "values": {"binding_energy_from_the_fermi_level_eV": 99.52, "binding_energy_shift_eV": 0.73, "initial_state_part_eV": 0.9, "screening_part_eV": -0.17, "counted_from": "the Fermi level", "reference_counted_from": "the valence band's top"}, "structure": {"cell": {"a": 4.908, "c": 4.061}, "sites": [["Co", "6h", 0.8311, 0.6622, 0.25], ["Si", "2c", "1/3", "2/3", 0.25]], "relaxed_in": "r²SCAN", "starting_structure": "a calculated one from the Materials Project"}, "ground_state": {"method": "r²SCAN", "program": "our DFT code", "energy_above_hull_meV_per_atom": 96, "magnetic_order": "ferromagnetic"}, "notes_on_the_results": {"notes": ["The spins were started in the crystal's ferromagnetic order. The reference, silicon, is calculated with no moments allowed, so any shift includes what the moments themselves do.", "The remaining notes are on the crystal's structure and ground state.", "The crystal lies 96 meV per atom above another structure of this formula, one built by analogy with a form of Fe₃Si, in space group Fm-3m."]}, "run_times": {"this_property": ["Our DFT code, r²SCAN DFPT permittivity and Born charges with their ground state (2 atoms, 9×9×9 k-mesh, 10×10×10 k-mesh for the field's response in a reduced basis): 9 s on 4 vCPUs (Intel Xeon).", "pydefect, image-charge correction: 2 s on 4 vCPUs (AMD EPYC).", "Its runs, timed or not, include those on its reference."]}}